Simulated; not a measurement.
{"formula": "PtO2", "space_group": "Pnnm", "property": "point defect", "of": {"defect": "Sm on Pt's site"}, "method": {"name": "HSE06 supercell at one k-point, with the atoms held where r²SCAN left them after a search in PBEsol, and corrected for its size, with the 4f electrons of Sm held in the core, as many as Sm³⁺ has", "program": "VASP 6.6.1, with our DFT code for the band gap and the permittivities, and pydefect 0.10.1 for the correction", "known_error": "This sort of defect wasn't checked systematically, but donors' levels deeper than 0.1 eV were 0.3 eV from measured ones on average, and anion vacancies' 0.5 eV; any level at which the 4f shell of Sm gains or loses an electron is missing, and so is any charge that needs one."}, "notes": ["Charges from +1 to −1 were calculated, in a supercell of 78 atoms whose images lie 9.6 Å apart. There, at one mean-value k-point, away from Γ, VASP relaxed six defect structures with PBEsol, and then, with r²SCAN, the best at each charge that the defect held. A relaxation stops, often at its first step in the second functional, once it is predicted to gain under 4 meV more in the first or 8 meV in the second, and that gain is counted. One that runs out of steps may have up to 50 meV left. The size correction (after Kumagai and Oba) uses a static permittivity of 14.7 to 15.2 by axis.", "Only the nearest neighbours are listed, so longer bonds may be left out.", "The remaining notes are on the crystal's structure and ground state.", "The measured crystal that matches it was made under high pressure, and may be only metastable at normal pressure."], "caution": "Some of these results are doubtful; see the notes after them.", "values": {"host_band_gap_eV": 2.04, "stable_charges": [0, -1], "transition_levels": [{"charges": "0/-1", "above_valence_band_eV": null, "below_conduction_band_eV": null}]}, "structure": {"cell": {"a": 4.53, "b": 4.51, "c": 3.147}, "sites": [["Pt", "2a", 0, 0, 0], ["O", "4g", 0.2621, 0.3578, 0]], "relaxed_in": "r²SCAN", "starting_structure": "a measured one from the Crystallography Open Database"}, "ground_state": {"method": "r²SCAN", "program": "our DFT code", "energy_above_hull_meV_per_atom": 0, "magnetic_order": "none"}, "notes_on_the_results": {"notes": ["VASP then ran HSE06 on two of the defect's structures and on the perfect cell, with the atoms held. Those are the states that were stable in r²SCAN or might become so, and the hybrid hasn't tested any other charge. The valence-band top is the perfect cell's highest level, moved by r²SCAN's step from its k-point to the true top, and the gap of 2.0 eV is HSE06's by our DFT code. These values leave out spin–orbit coupling, which hardly changes the ground state's gap.", "A carrier is widely spread in the hybrid. In so small a cell its exchange with itself and the size correction then make its level too deep, so that isn't settled. In our tests such acceptors came out 0.15 to 0.35 eV deeper than measured.", "As the Fermi level rises through the gap, the defect's charge goes from 0 to −1. (0/−1) isn't settled, and came out 0.37 eV above the valence-band top and 1.67 eV below the conduction-band bottom. No positive state was found to be stable in the gap.", "Counting from the valence-band top, the study from r²SCAN's energies, in the same gap, has (0/−1) at 0.10 eV.", "At a charge of −1, it has 6 O at 2.21 Å, where Pt had 6 O at 2.01 Å. At a charge of 0, with one unpaired electron and 54% of the atoms' spin on two Pt and four O, it has 6 O at 2.19 to 2.23 Å, where Pt had 6 O at 2.01 Å.", "At a charge of 0 a carrier has a wide orbital, which in so small a cell gains up to 0.16 eV too much by exchange with itself, so it may be bound that much less.", "The 4f electrons of Sm are held in the core, so any band edge, level or trapping that they would bring is left out. This method has missed carriers that trap themselves on low-spin Co in its oxides, so it may miss one on Pt here, and a level near a band edge may in truth be deeper.", "The remaining notes are on the crystal's structure and ground state.", "In our tests on compounds of Rh, Ir, Pd, Pt or Au with oxygen or a halogen, so narrow a gap in r²SCAN was typically 45 to 65% narrower than HSE06's, which may itself be too wide."]}, "run_times": {"this_property": ["Our DFT code, r²SCAN single point (6 atoms, 175 k-points): 6 s on 4 vCPUs (AMD EPYC).", "Our DFT code, HSE06 single point with band energies (6 atoms, 250 k-points, bands at 10 k-points): 53 s on 16 vCPUs (AMD EPYC).", "Our DFT code, r²SCAN single point with band energies (6 atoms, 441 k-points, bands at 4 k-points): 6 s on 4 vCPUs (AMD EPYC).", "Our DFT code, r²SCAN DFPT Γ-point phonons, permittivity and Born charges with their ground state (6 atoms, 350 k-points, further k-points of its own for the field's response): 16 s on 16 vCPUs (AMD EPYC).", "pydefect, finite-size charge corrections, 6 runs: 2 to 3 s each on 4 vCPUs, summing to 14 s.", "Its runs, timed or not, include those on the perfect crystal, and the semilocal search for the defect's structures."]}}